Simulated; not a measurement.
{"formula": "LaY2Sb2", "space_group": "P4/mbm", "property": "orbital make-up of the electronic states", "method": {"name": "r²SCAN+rVV10, with Löwdin's projections of the states", "program": "our DFT code", "known_error": "In our tests on 61 crystals, our DFT code and VASP agreed within 0.05 eV on a centre and 1 point on a share nine times in ten, but another choice of orbitals often changes a share by 10 to 60% of itself, and typically moves a centre by 0.1 eV, or by 0.3 for an early metal's d and 0.7 for a metal's p."}, "notes": ["Our DFT code projects the states on free atoms' orbitals, made orthogonal by Löwdin's method, and our own script averages over energy, so counts and shares are approximate.", "A shell's centre is the mean energy of the middle 80% of its filled states, over all its element's atoms, and its marks are the means around their 10% and 90% points. Its count includes its share of the bonds, so a formally empty shell has one too.", "Energies are from the Fermi level, and states are counted down to −12 eV, or −17 for La 5d, Y 4d, Sb 5s and Sb 5p. A shell may have gaps between its marks, so its centre is a mean and needn't be a level. Weight in a distant band can pull a mark far out, and the centre too.", "Densities of states are of both spins, and are converged to about 5%, except beside narrow peaks and in dips. Those at the Fermi level are averaged over about 0.1 eV, so beside a steep edge they take in its tail.", "The rest of the states lies in shells that aren't named, such as most elements' outer s, or in no orbital, as between the atoms. Most metals' empty p shells aren't projected on, so their neighbours' counts and shares take in part of that weight.", "The d shells of La and Y are wide enough to take in part of the neighbours' states, so their weight in the filled states and at the Fermi level can be too high.", "The f shell of La is empty in the free atom, so its count is mixed in from other states, and its weight in the filled states and at the Fermi level depends much on the projection.", "These states are calculated without spin–orbit coupling, which would split Sb 5p.", "The remaining notes are on the crystal's structure and ground state.", "r²SCAN+rVV10 can give a metal moments that are too large, or that the real one lacks, and can choose the wrong order."], "values": {"filled_shells": {"La 5d": {"electrons_per_atom": 2.4, "centre_eV": -1.77, "lower_mark_eV": -5.8, "upper_mark_eV": -0.3}, "La 4f": {"electrons_per_atom": 0.1, "centre_eV": -1.63, "lower_mark_eV": -4.2, "upper_mark_eV": -0.3}, "Y 4d": {"electrons_per_atom": 2.0, "centre_eV": -2.21, "lower_mark_eV": null, "upper_mark_eV": -0.4}, "Sb 5s": {"electrons_per_atom": 1.5, "centre_eV": -9.65, "lower_mark_eV": -10.3, "upper_mark_eV": -8.1}, "Sb 5p": {"electrons_per_atom": 3.7, "centre_eV": -2.9, "lower_mark_eV": -4.3, "upper_mark_eV": -1.5}}, "states_at_the_fermi_level_per_eV_per_atom": 0.38, "mean_states_per_eV_per_atom_in_ranges_from_the_fermi_level": {"−1.5 to 0 eV": 0.47, "−0.3 to 0 eV": 0.35, "0 to 0.3 eV": 0.65, "0 to 1.5 eV": 0.83}, "shares_at_the_fermi_level_percent": {"Y 4d": 51, "La 5d": 34, "Sb 5p": 5, "La 4f": 3, "the rest": 7}, "states_at_the_fermi_level_per_eV_per_atom_of_its_element": {"La 5d": 0.65, "La 4f": 0.049, "Y 4d": 0.49, "Sb 5s": 0.003, "Sb 5p": 0.05}}, "structure": {"cell": {"a": 8.476, "c": 4.081}, "sites": [["La", "2a", 0, 0, 0], ["Y", "4h", 0.1513, 0.6513, 0.5], ["Sb", "4g", 0.3532, 0.8532, 0]], "relaxed_in": "r²SCAN+rVV10", "starting_structure": "a calculated one from the Alexandria database"}, "ground_state": {"method": "r²SCAN+rVV10", "program": "our DFT code", "energy_above_hull_meV_per_atom": 77, "magnetic_order": "antiferromagnetic"}, "notes_on_the_results": {"notes": ["Part of Y 4d lies far down, among the s bands, which pull its lower mark down to −6.9 eV, so that isn't given as a value.", "Within 1.5 eV of the Fermi level the density of states, per eV and atom and averaged over about 0.1 eV, is highest (1.06) at the upper end of that range. Within 1.5 eV of the Fermi level it is lowest (0.27) at −1.25 eV."]}, "run_times": {"this_property": ["Our DFT code, r²SCAN+rVV10 single point with density of states (20 atoms, 150 k-points, 8×8×8 k-mesh for the density of states, spin-polarised): 3.6 min on 16 vCPUs (Intel Xeon)."]}}